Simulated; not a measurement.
{"formula": "Cs3Sr2PaO6", "space_group": "C2/m", "property": "effective masses", "method": {"name": "r²SCAN without spin–orbit coupling or phonons, as the bare bands' conductivity masses, averaged over each edge's carriers at 300 K", "program": "The DFT code and BoltzTraP2 26.3.1"}, "notes": ["A carrier's mass is the harmonic mean over directions.", "The distance to the next band is the least at one k-point, among the states within 0.1 eV of the edge.", "In reality an actinide's 5f bands are much changed by spin–orbit coupling and by correlation, which are left out, so the figures for any edge that is made of them are only a rough guide.", "Coordinates of k are in the reciprocal axes of the conventional cell.", "The remaining notes are on the crystal's structure and ground state.", "Few compounds of Pa have been made, so a missing competing phase is likelier than usual.", "Where empty 5f levels set the gap, that in r²SCAN can be far narrower than a hybrid functional's, and we haven't tested it against measurement.", "With spin–orbit coupling a gap in r²SCAN is usually too narrow, so it needn't be nearer the real one than the gap without."], "caution": "Some of these results are doubtful; see the notes after them.", "values": {"electron_mass_mₑ": 0.69, "electron_masses_by_direction_mₑ": {"at 2° from a": 0.47, "along b": 0.6, "at 2° from the normal to the ab plane": 1.9}, "electron_density_of_states_mass_mₑ": 1.6, "effective_density_of_conduction_states_at_300_K_per_cm3": 5.2e+19, "conduction_bottom_at": "zone-boundary point k = (0.5, 0.5, −0.5)", "distance_to_the_next_conduction_band_eV": 0.4, "hole_mass_mₑ": 3.0, "hole_masses_by_direction_mₑ": {"at 2° from the normal to the ab plane": 1.9, "at 2° from a": 4.2, "along b": 4.4}, "hole_density_of_states_mass_mₑ": 8.2, "effective_density_of_valence_states_at_300_K_per_cm3": 5.9e+20, "valence_top_at": "zone-boundary point k = (0, 1, 0)", "distance_to_the_next_valence_band_eV": 0.0}, "structure": {"cell": {"a": 6.434, "b": 11.139, "c": 7.18, "beta": 107.18}, "sites": [["Cs", "2a", 0, 0, 0], ["Cs", "4g", 0, 0.3306, 0], ["Sr", "4h", 0, 0.1666, 0.5], ["Pa", "2d", 0, 0.5, 0.5], ["O", "4i", 0.2666, 0, 0.6749], ["O", "8j", 0.2029, 0.3544, 0.671]], "relaxed_in": "r²SCAN", "starting_structure": "a calculated one from the Alexandria database"}, "ground_state": {"method": "r²SCAN", "program": "dft", "energy_above_hull_meV_per_atom": 0, "magnetic_order": "none"}, "notes_on_the_results": {"on_the_method": {"known_error": "We have no test on bands as narrow as its holes', whose masses depend strongly on the functional, and whose real carriers often hop as small polarons."}}, "run_times": {"this_property": ["r²SCAN single point with band energies, 5 runs (12 atoms, 36 k-points): from 7 s (bands at 320 k-points) to 21 s (bands at 263 k-points) on 16 vCPUs, summing to 77 s.", "BoltzTraP2, band interpolation and Boltzmann transport (12 atoms, 6 bands, 564 irreducible k-points): 6 s on 4 vCPUs (Intel Xeon).", "Together these used 21 vCPU-minutes."]}}